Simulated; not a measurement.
{"formula": "GaCr4N3", "space_group": "Cmcm", "property": "relaxed structure and formation energy", "method": {"name": "r²SCAN", "program": "dft", "known_error": "On magnetic metals in our tests, it missed measured formation enthalpies by 0.08 eV per atom and volumes by 2% on average. Its competing phases and elements may have used any of our builds. Put on one zero, their energies agreed within 0.13 meV per atom in nine of ten, but about one magnetic run in fifty ended in another state."}, "notes": ["A learned potential took the relaxation's first steps, and DFT finished it. No distortion of lower symmetry was looked for, except any that an order of spins or orbitals brings, so the crystal may be unstable against one.", "The hull is built from a list of measured and predicted phases of these elements, in the same method. Most of those were relaxed by a learned potential and then loosely by DFT, which in a few left the potential's cell as it was.", "In our tests the cohesive energies of 22 transition metals missed by 0.4 eV per atom on average, and a compound carries its elements' errors in proportion.", "The states at the Fermi level are averaged over about 0.1 eV.", "A label such as Cr1 counts that element's sites, in the structure's order.", "Our list of phases has no other structure of this formula, so none was compared.", "r²SCAN can give a metal moments that are too large, or that the real one lacks, and can choose the wrong order."], "values": {"formation_energy_eV_per_atom": -0.661, "energy_above_hull_meV_per_atom": 17, "cohesive_energy_eV_per_atom": 4.56, "band_gap_eV": 0.0, "states_at_fermi_level_per_eV_per_atom": 0.26, "unenhanced_sommerfeld_coefficient_mJ_per_K2_per_mol_of_atoms": 0.61, "density_g_per_cm3": 6.44, "volume_Å3_per_atom": 10.31, "magnetic_order": "antiferromagnetic", "kind_of_order_is_decided_in_this_method": true, "net_moment_μB_per_formula_unit": 0.0, "dimensions_of_bonding": 3, "is_polar": false, "nearest_neighbours_Å": {"Cr–N": 2.01, "Ga–Cr": 2.64}, "neighbours": {"Ga": "6 Cr (2 at 2.64 and 4 at 2.69 Å) and 6 Ga (4 at 2.86 and 2 at 2.97 Å) [anticuboctahedron]", "Cr1": "3 N (2 at 2.01 and 1 at 2.05 Å), 3 Ga (1 at 2.64 and 2 at 2.69 Å) and 9 Cr at 2.82 to 2.97 Å", "Cr2": "6 N at 2.06 to 2.09 Å and 12 Cr at 2.82 to 2.98 Å [CrN₆ octahedron, angles 87 to 93°]", "N1": "6 Cr (4 at 2.06 and 2 at 2.07 Å)", "N2": "6 Cr at 2.01 to 2.09 Å"}, "lowest_mixture_of_other_formulas": [{"formula": "CrN", "space_group": "Fm-3m", "share_of_atoms": 0.75, "formation_energy_eV_per_atom": -0.862, "structure_is_from": "the Materials Project"}, {"formula": "CrGa", "space_group": "P4/mmm", "share_of_atoms": 0.25, "formation_energy_eV_per_atom": -0.126, "structure_is_by_analogy": true}], "energy_above_that_mixture_meV_per_atom": 17}, "structure": {"cell": {"a": 2.97, "b": 4.896, "c": 22.682}, "sites": [["Ga", "4c", 0, 0.3633, 0.25], ["Cr", "8f", 0, 0.0322, 0.158], ["Cr", "8f", 0, 0.3437, 0.0533], ["N", "4a", 0, 0, 0], ["N", "8f", 0, 0.3167, 0.6083]], "relaxed_in": "r²SCAN", "before_relaxation": {"source": "a calculated one from the Open Quantum Materials Database", "space_group": "P6_3/mmc", "cell": {"a": 2.88, "c": 22.335}, "sites": [["Ga", "2c", "1/3", "2/3", 0.25], ["Cr", "4e", 0, 0, 0.1569], ["Cr", "4f", "1/3", "2/3", 0.0542], ["N", "2a", 0, 0, 0], ["N", "4f", "1/3", "2/3", 0.6098]]}}, "notes_on_the_results": {"notes": ["The crystal's relaxation began in space group P6_3/mmc with 16 atoms in the primitive cell, and didn't keep that symmetry.", "Through its 3 N, Cr1 shares edges with 3 Cr, and corners with 9 Cr (Cr–N–Cr 90 to 177°). Through its 6 N, Cr2 shares edges with 12 Cr, and corners with 6 Cr (Cr–N–Cr 177 to 180°). That count leaves out Ga.", "The formation energy is relative to α-Ga, antiferromagnetic bcc Cr and N₂ molecules."]}, "run_times": {"relaxation_and_ground_state": ["The learned potential PET-OMat, first guess at the structure, which DFT may not use (16 atoms): 9 s on 4 vCPUs (Intel Xeon).", "r²SCAN single point, 16 runs (16 atoms): from 20 s (338 k-points, light settings) to 59 s (338 k-points, spin-polarised, light settings) on 4 vCPUs (Intel Xeon), summing to 12 min.", "r²SCAN single point, 45 runs (spin-polarised): from 6 s (16 atoms, 338 k-points, light settings) to 72 s (32 atoms, 280 k-points) on 16 vCPUs, summing to 16 min.", "r²SCAN relaxation, 9 runs (spin-polarised): from 20 s (16 atoms, 338 k-points, 6 steps) to 58 s (32 atoms, 120 k-points, 7 steps) on 16 vCPUs, summing to 5.9 min.", "r²SCAN single point with band energies (32 atoms, 280 k-points, bands at 156 k-points, spin-polarised): 2.1 min on 16 vCPUs (Intel Xeon).", "Together these used 7.1 vCPU-hours."]}}